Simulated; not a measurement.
{"formula": "Bi2Sn6Se9", "space_group": "Cmcm", "property": "relaxed structure and formation energy", "method": {"name": "r²SCAN+rVV10", "program": "dft", "known_error": "On compounds with a large volume per atom in our tests, it missed measured formation enthalpies by 0.06 eV per atom and volumes by 1.7% on average."}, "notes": ["A learned potential took the relaxation's first steps, and DFT finished it. No distortion of lower symmetry was looked for, except any that an order of spins or orbitals brings, so the crystal may be unstable against one.", "The values with spin–orbit coupling rest on a further run, with no atom moved. All the others leave it out. In our tests on four compounds of Pb, formation energies lay 0.12 eV per atom below measured enthalpies on average without the coupling, and 0.03 below with it.", "The hull is built from a list of measured and predicted phases of these elements, in the same method. Most of those were relaxed by a learned potential and then loosely by DFT, which in a few left the potential's cell as it was.", "Without spin–orbit coupling, which lowers free atoms of Tl, Pb, Bi and Po, the cohesive energy is too high.", "A label such as Sn1 counts that element's sites, in the structure's order.", "The formation energy is relative to rhombohedral Bi, grey Sn and trigonal Se.", "Our list of phases has no other structure of this formula, so none was compared.", "Without spin–orbit coupling, the gap in r²SCAN+rVV10 of a compound of Pb, Bi or Po can be far wider than the real one, as it is in PbTe and Bi₂Te₃.", "With spin–orbit coupling a gap in r²SCAN+rVV10 is usually too narrow, so it needn't be nearer the real one than the gap without."], "caution": "Some of these results are doubtful; see the notes after them.", "structure": {"cell": {"a": 4.186, "b": 13.859, "c": 32.403}, "sites": [["Bi", "8f", 0, 0.4548, 0.117], ["Sn", "4a", 0, 0, 0], ["Sn", "4c", 0, 0.9168, 0.25], ["Sn", "8f", 0, 0.1755, 0.1745], ["Sn", "8f", 0, 0.2679, 0.5586], ["Se", "4c", 0, 0.276, 0.25], ["Se", "8f", 0, 0.0883, 0.0844], ["Se", "8f", 0, 0.1815, 0.641], ["Se", "8f", 0, 0.3628, 0.0291], ["Se", "8f", 0, 0.46, 0.6954]], "relaxed_in": "r²SCAN+rVV10", "before_relaxation": {"source": "a calculated one from the Open Quantum Materials Database", "space_group": "Cmcm", "cell": {"a": 4.218, "b": 14.01, "c": 32.621}, "sites": [["Bi", "8f", 0, 0.4555, 0.1173], ["Sn", "4a", 0, 0, 0], ["Sn", "4c", 0, 0.9173, 0.25], ["Sn", "8f", 0, 0.1762, 0.1744], ["Sn", "8f", 0, 0.267, 0.5588], ["Se", "4c", 0, 0.277, 0.25], ["Se", "8f", 0, 0.0881, 0.0844], ["Se", "8f", 0, 0.1812, 0.641], ["Se", "8f", 0, 0.3629, 0.0289], ["Se", "8f", 0, 0.46, 0.6957]]}}, "values": {"formation_energy_eV_per_atom": -0.433, "energy_above_hull_meV_per_atom": 34, "cohesive_energy_eV_per_atom": 3.39, "band_gap_eV": 0.21, "gap_is_direct": true, "least_direct_gap_eV": 0.21, "density_g_per_cm3": 6.5, "volume_Å3_per_atom": 27.65, "magnetic_order": "none", "formation_energy_with_spin_orbit_eV_per_atom": -0.399, "band_gap_with_spin_orbit_eV": 0.0, "dimensions_of_bonding": 3, "is_polar": false, "nearest_neighbours_Å": {"Bi–Se": 2.8, "Sn–Se": 2.82}, "neighbours": {"Bi": "6 Se at 2.80 to 3.12 Å [BiSe₆ octahedron, uneven bonds, angles 86 to 93°]", "Sn1, Sn3 and Sn4": "6 Se at 2.82 to 3.16 Å [SnSe₆ octahedron, uneven bonds, angles 85 to 97°]", "Sn2": "6 Se (2 at 2.86 and 4 at 3.23 Å, the nearest two 94° apart) [2 more Se at 3.78 Å]", "Se1": "4 Sn (2 at 2.82 and 2 at 2.86 Å)", "Se2": "2 Bi at 2.99 Å and 4 Sn (1 at 3.00, 2 at 3.01 and 1 at 3.16 Å)", "Se3": "2 Bi at 2.93 Å and 3 Sn (1 at 2.93 and 2 at 3.08 Å)", "Se4": "5 Sn (2 at 2.93, 2 at 2.98 and 1 at 3.13 Å) and 1 Bi at 3.12 Å", "Se5": "1 Bi at 2.80 Å and 4 Sn (2 at 2.89 and 2 at 3.23 Å)"}, "lowest_mixture_of_other_formulas": [{"formula": "SnSe", "space_group": "Pnma", "share_of_atoms": 0.706, "formation_energy_eV_per_atom": -0.478, "structure_is_from": "the Materials Project"}, {"formula": "Bi2Se3", "space_group": "R-3m", "share_of_atoms": 0.294, "formation_energy_eV_per_atom": -0.439, "structure_is_from": "the Materials Project"}], "energy_above_that_mixture_meV_per_atom": 34}, "measured": ["Measured on Sn6Bi2Se9 (orthorhombic): density 6.51 g/cm³ (calculated from X-ray cell)."], "notes_on_the_results": {"notes": ["With a gap as narrow as this crystal's, r²SCAN+rVV10 can put the wrong valley lowest, as it does in Ge.", "No moments survive from a start with parallel spins.", "The band gap is direct, at the zone-boundary point k = (0, 1, 0). Here k is in the reciprocal axes of the conventional cell.", "With spin–orbit coupling it has no gap, as the valence and conduction bands touch."]}, "run_times": {"relaxation_and_ground_state": ["The learned potential PET-MAD, first guess at the structure, which DFT may not use (34 atoms): 16 s on 4 vCPUs (AMD EPYC).", "r²SCAN+rVV10 single point, 3 runs (34 atoms): from 32 s (20 k-points) to 2.0 min (20 k-points, spin-polarised) on 16 vCPUs (Intel Xeon), summing to 3.9 min.", "r²SCAN+rVV10 relaxation (34 atoms, 27 k-points, 11 steps): 8.0 min on 16 vCPUs (AMD EPYC).", "r²SCAN+rVV10 single point with band energies, 3 runs (34 atoms, 40 k-points): from 95 s (bands at 44 k-points) to 2.7 min (bands at 70 k-points) on 16 vCPUs, summing to 6.0 min.", "r²SCAN+rVV10+SOC single point with band energies (34 atoms, 20 k-points, bands at 9 k-points): 22 min on 16 vCPUs (AMD EPYC).", "Together these used 11 vCPU-hours."]}}